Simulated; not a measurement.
{"material": "amorphous SiO₂/largely crystalline HfO₂ with an oxide layer of 50% Ag and 50% Lu, at 10.9×10¹⁴ cations/cm²", "family": "thinner and thicker dipole layers between amorphous silica and largely crystalline hafnia", "design": {"dopant": "Lu", "codopant": "Ag", "share": 50, "cations": 12}, "added_cations_1e14_per_cm2": {"Ag": 5.44, "Lu": 5.44}, "method": "Learned potentials made this structure. NEP89 quenched the two films, and PET-MAD relaxed them, and then, with every mass set to 25 u, melted the middle of the stack at 5000 K, held it at 3200 K for 4.5 ps, cooled it to 1400 K in 9 ps and then to 100 K, and relaxed it. r²SCAN at 500 eV (PAW, Γ point, dipole correction) then relaxed it for up to 12 steps, towards 0.12 eV/Å. Atoms tagged 0 stayed where the potentials put them, and those tagged 2 moved as one body. The undoped stacks' and crystalline oxides' values were calculated beforehand in the DFT code, with the same PAW files. A threshold shift is the vacuum step of a blank, which is the same stack with a layer of HfO₂, less this stack's. The blank's layer has as many cations as this one. What HSE06 adds to the blank is taken from a blank with eight. No cell was tested for whether bonds still join the silica to the hafnia.", "check_against_measurements": "At this dose the method failed its check. With La, Al and Y, mean shifts from the blank were 0.37 V off, where predicting no shift gives 0.29, though the three came out in the measured order. From the stack with no layer, which wasn't the check's zero, they were 0.20 V off. The measured values were interpolated or scaled from other doses, and the other elements and quantities are unchecked at this one. No measured shift was compared for Ag. No measured shift was compared for Lu.", "limits": "There is no silicon channel, gate metal or fixed charge, and the layer was put at the interface by hand. The potentials have no explicit long-range electrostatics. PET-MAD's energies favour large dipoles more than r²SCAN's do, so it probably exaggerates differences between layers. The slab's free faces can set its gap. The melt's height is fixed by an assumed volume for each oxide, which the added thickness mostly repeats.", "note": "This is one small glass. Its step scatters from glass to glass by 0.6 to 1.2 V, depending on the layer, so only the mean of many is a prediction. A state's shares are as the DFT code divides it among the atoms, and another division would give other shares.", "zero_of_the_shifts": "The blank only adds HfO₂ to HfO₂, which should shift nothing, yet its vacuum step lies 0.41 ± 0.05 V from that of the stack with no layer, for an unknown cause. So the zero of these shifts is unsure by about that much, and those from the blank were mostly more negative than the measured ones.", "threshold_shift_of_all_cells_V": {"mean": -1.001, "standard_error": 0.092, "cells": 122, "mean_from_the_stack_with_no_layer": -0.573}, "r2SCAN": {"vacuum_step_hafnia_less_silica_eV": -0.692, "slab_gap_eV": 2.97, "highest_filled_state_shares": {"O": 0.49, "Si": 0.0, "Hf": 0.02, "Lu": 0.05, "Ag": 0.44}, "lowest_empty_state_shares": {"O": 0.51, "Si": 0.05, "Hf": 0.04, "Lu": 0.07, "Ag": 0.33}, "threshold_shift_V": -1.102, "largest_force_left_eV_per_angstrom": 0.139, "dopants": {"Ag": {"effective_coordination_number": 2.87, "oxygen_bond_angstrom": 2.203, "share_of_its_oxygens_on_Si": 0.53, "share_of_its_oxygens_on_Hf": 0.32}, "Lu": {"effective_coordination_number": 5.06, "oxygen_bond_angstrom": 2.195, "share_of_its_oxygens_on_Si": 0.52, "share_of_its_oxygens_on_Hf": 0.33}}, "Si_O_Si_bridges": 43, "oxygens_on_one_Si": 10, "O_O_bonds": 0}, "structure_from_the_learned_potentials": {"cell_angstrom": [10.5, 10.5, 30.0], "elements": "O O O O O O O O O O Si O O Si O Si O Si Si Si O O Si O Si Si O O O O O O O O O Si Si Si Si O O O O Si Si Si Si O O O O O O Si O Si Si Si O Si Si O O O Si O O O O O O O O O Hf O O Hf O O O O Hf Hf O Hf Hf O O O O O O O Hf Hf Hf O O O Hf O O O O Hf O O O O O Hf Hf O O O O Hf O O O Hf Hf O O Hf Hf O O O Hf O Hf O O Hf Hf O Hf O Hf O O O O O O Lu O O O Lu Ag Lu O O Ag Ag O Lu O O Lu Ag Ag Ag O Lu", "tags": "111111010110011001101100110001111110100000001100101011010100010101000000212212122222111121121111122112211112221212222211212122112222211111212211111111111111111111111111", "positions_angstrom": [[5.345, 5.416, 13.214], [7.836, 6.441, 13.249], [10.304, 9.615, 11.069], [1.476, 0.508, 9.811], [3.366, 5.725, 9.936], [1.569, 4.739, 11.658], [4.453, 9.65, 6.815], [10.344, 3.706, 13.525], [8.537, 1.467, 6.366], [8.514, 7.084, 10.698], [4.793, 6.728, 12.49], [7.376, 3.233, 5.053], [0.946, 4.693, 7.055], [3.29, 2.048, 12.806], [5.884, 0.421, 10.804], [6.876, 3.673, 8.977], [5.668, 2.308, 6.578], [6.216, 1.215, 12.235], [1.588, 2.047, 10.298], [7.638, 4.477, 6.094], [7.417, 4.795, 9.98], [7.009, 2.124, 9.384], [7.037, 1.801, 5.838], [3.736, 7.984, 8.874], [0.194, 3.917, 11.973], [0.052, 10.272, 9.564], [4.227, 7.091, 6.467], [0.634, 2.072, 6.646], [2.06, 8.692, 6.948], [10.135, 7.52, 12.728], [4.93, 2.163, 12.676], [5.32, 7.036, 10.964], [7.494, 2.168, 12.389], [0.332, 2.444, 11.264], [9.62, 4.78, 11.123], [10.15, 5.696, 7.079], [8.533, 7.484, 12.295], [1.544, 3.213, 7.384], [5.978, 0.838, 9.225], [6.539, 0.26, 5.461], [0.088, 8.867, 8.781], [5.784, 6.479, 8.444], [7.687, 3.846, 7.592], [4.573, 2.698, 7.704], [7.631, 9.826, 13.874], [4.591, 6.762, 9.536], [0.469, 8.68, 7.198], [9.09, 5.178, 5.953], [3.168, 6.62, 12.407], [5.279, 3.87, 8.619], [5.118, 7.925, 13.513], [10.352, 9.984, 6.423], [2.88, 2.211, 11.238], [0.682, 8.404, 11.801], [9.738, 0.863, 8.553], [2.313, 6.065, 11.142], [5.798, 6.813, 6.836], [8.823, 5.65, 10.025], [4.536, 1.378, 8.66], [9.944, 0.983, 6.953], [3.575, 8.362, 7.285], [7.989, 8.975, 12.522], [6.461, 5.6, 6.007], [2.958, 3.238, 13.858], [6.073, 9.755, 6.678], [2.809, 0.706, 13.529], [9.519, 5.755, 8.572], [6.605, 8.215, 6.526], [3.15, 3.108, 7.043], [6.627, 10.364, 8.094], [1.504, 2.949, 8.972], [10.481, 7.232, 6.681], [4.558, 1.378, 23.13], [7.454, 5.05, 18.966], [1.056, 8.099, 24.519], [1.053, 9.353, 22.936], [8.357, 2.472, 19.875], [6.304, 5.514, 23.419], [0.175, 7.974, 20.303], [1.058, 6.627, 23.131], [6.304, 4.139, 24.889], [8.052, 9.355, 22.936], [9.805, 5.516, 23.419], [4.557, 2.847, 24.521], [2.795, 8.216, 20.855], [1.171, 3.653, 20.711], [2.839, 5.013, 17.505], [7.52, 7.702, 20.15], [8.055, 6.63, 23.129], [7.16, 4.702, 15.217], [4.562, 5.275, 19.032], [1.058, 4.101, 22.939], [2.794, 0.221, 21.36], [6.348, 10.355, 21.259], [3.297, 8.897, 17.717], [1.098, 9.701, 20.751], [2.718, 1.483, 18.776], [2.807, 1.7, 24.947], [2.805, 4.14, 24.897], [4.452, 4.672, 16.286], [7.952, 4.196, 20.713], [9.801, 1.701, 24.946], [2.807, 6.951, 24.947], [6.236, 5.502, 21.26], [2.415, 2.986, 17.367], [6.17, 6.693, 19.112], [4.835, 8.43, 19.064], [6.305, 9.391, 24.894], [8.056, 1.382, 23.12], [4.556, 6.629, 23.128], [0.924, 1.914, 19.775], [9.803, 0.265, 23.42], [1.692, 6.735, 20.07], [6.304, 6.948, 24.946], [9.805, 6.95, 24.945], [4.561, 9.354, 22.934], [4.552, 4.102, 22.938], [2.805, 0.265, 23.419], [2.423, 7.051, 18.231], [9.89, 4.784, 21.156], [1.054, 1.377, 23.136], [4.387, 9.58, 20.779], [4.557, 8.099, 24.519], [1.584, 5.218, 15.986], [2.806, 9.392, 24.888], [8.055, 2.849, 24.515], [4.572, 4.249, 20.81], [6.098, 2.942, 20.921], [8.055, 4.107, 22.933], [6.31, 1.698, 24.944], [8.055, 8.099, 24.52], [9.804, 4.142, 24.89], [6.308, 0.262, 23.418], [3.163, 2.954, 20.229], [1.903, 9.966, 18.89], [8.121, 9.414, 20.734], [6.524, 1.478, 19.573], [7.762, 10.389, 19.032], [1.055, 2.85, 24.523], [1.385, 4.867, 19.15], [2.806, 5.512, 23.424], [9.8, 9.392, 24.891], [9.804, 10.449, 21.289], [6.358, 6.687, 17.159], [9.945, 2.513, 16.006], [7.356, 8.821, 15.119], [3.3, 8.378, 15.852], [6.534, 6.776, 14.963], [6.22, 0.062, 13.401], [8.771, 0.42, 14.222], [3.37, 0.338, 17.125], [3.478, 9.224, 14.007], [7.488, 9.659, 17.078], [8.399, 2.574, 14.57], [1.301, 7.289, 10.764], [4.539, 0.654, 19.528], [9.493, 2.321, 18.053], [5.086, 1.045, 16.236], [5.973, 2.461, 18.048], [1.287, 3.244, 15.392], [1.731, 8.949, 12.856], [6.435, 2.312, 15.32], [5.089, 3.73, 14.478], [7.379, 4.35, 12.466], [0.395, 0.396, 13.561], [0.692, 6.406, 14.434], [2.696, 5.32, 21.324], [6.439, 4.296, 17.173]]}, "structure_after_r2SCAN": {"cell_angstrom": [10.5, 10.5, 30.0], "elements": "O O O O O O O O O O Si O O Si O Si O Si Si Si O O Si O Si Si O O O O O O O O O Si Si Si Si O O O O Si Si Si Si O O O O O O Si O Si Si Si O Si Si O O O Si O O O O O O O O O Hf O O Hf O O O O Hf Hf O Hf Hf O O O O O O O Hf Hf Hf O O O Hf O O O O Hf O O O O O Hf Hf O O O O Hf O O O Hf Hf O O Hf Hf O O O Hf O Hf O O Hf Hf O Hf O Hf O O O O O O Lu O O O Lu Ag Lu O O Ag Ag O Lu O O Lu Ag Ag Ag O Lu", "tags": "111111010110011001101100110001111110100000001100101011010100010101000000212212122222111121121111122112211112221212222211212122112222211111212211111111111111111111111111", "positions_angstrom": [[5.425, 5.463, 13.165], [8.06, 6.408, 13.243], [10.476, 9.669, 11.069], [1.571, 0.469, 9.62], [3.38, 5.674, 9.866], [1.496, 4.637, 11.456], [4.453, 9.65, 6.815], [10.319, 3.56, 13.389], [8.537, 1.467, 6.366], [8.682, 7.037, 10.718], [4.704, 6.742, 12.499], [7.376, 3.233, 5.053], [0.946, 4.693, 7.055], [3.202, 2.044, 12.745], [5.87, 0.369, 10.776], [6.876, 3.673, 8.977], [5.668, 2.308, 6.578], [6.176, 1.112, 12.223], [1.633, 1.967, 10.221], [7.638, 4.477, 6.094], [7.367, 4.855, 9.938], [7.007, 2.126, 9.396], [7.037, 1.801, 5.838], [3.736, 7.984, 8.874], [0.17, 3.777, 11.845], [0.104, 10.278, 9.539], [4.227, 7.091, 6.467], [0.634, 2.072, 6.646], [2.06, 8.692, 6.948], [10.314, 7.645, 12.735], [4.843, 1.947, 12.725], [5.238, 7.082, 10.979], [7.392, 2.133, 12.382], [0.362, 2.283, 11.189], [9.543, 4.561, 11.004], [10.15, 5.696, 7.079], [8.733, 7.475, 12.3], [1.544, 3.213, 7.384], [5.978, 0.838, 9.225], [6.539, 0.26, 5.461], [0.088, 8.867, 8.781], [5.784, 6.479, 8.444], [7.687, 3.846, 7.592], [4.573, 2.698, 7.704], [7.654, 9.734, 13.784], [4.579, 6.758, 9.531], [0.469, 8.68, 7.198], [9.09, 5.178, 5.953], [3.126, 6.378, 12.395], [5.279, 3.87, 8.619], [4.976, 7.912, 13.562], [10.352, 9.984, 6.423], [2.926, 2.13, 11.151], [0.874, 8.435, 11.758], [9.738, 0.863, 8.553], [2.299, 5.968, 11.064], [5.798, 6.813, 6.836], [8.831, 5.607, 10.015], [4.536, 1.378, 8.66], [9.944, 0.983, 6.953], [3.575, 8.362, 7.285], [8.062, 8.932, 12.428], [6.461, 5.6, 6.007], [2.974, 3.349, 13.653], [6.073, 9.755, 6.678], [2.523, 0.846, 13.574], [9.519, 5.755, 8.572], [6.605, 8.215, 6.526], [3.15, 3.108, 7.043], [6.627, 10.364, 8.094], [1.504, 2.949, 8.972], [10.481, 7.232, 6.681], [4.424, 1.171, 22.876], [7.369, 4.868, 18.768], [0.921, 7.892, 24.266], [0.919, 9.146, 22.682], [8.196, 2.273, 19.606], [6.17, 5.307, 23.165], [0.03, 7.793, 20.0], [0.924, 6.42, 22.878], [6.17, 3.933, 24.636], [7.918, 9.148, 22.683], [9.671, 5.309, 23.165], [4.423, 2.64, 24.267], [2.628, 8.001, 20.587], [1.068, 3.417, 20.46], [2.823, 4.764, 17.338], [7.385, 7.534, 19.954], [7.921, 6.423, 22.875], [7.207, 4.55, 15.035], [4.452, 5.128, 18.842], [0.924, 3.894, 22.686], [2.667, -0.004, 21.103], [6.193, 10.178, 21.023], [3.118, 8.645, 17.519], [0.962, 9.503, 20.478], [2.632, 1.28, 18.493], [2.673, 1.493, 24.693], [2.671, 3.934, 24.644], [4.45, 4.504, 16.114], [7.836, 3.988, 20.489], [9.666, 1.494, 24.693], [2.673, 6.744, 24.693], [6.111, 5.298, 21.02], [2.382, 2.749, 17.107], [6.063, 6.505, 18.905], [4.692, 8.19, 18.835], [6.17, 9.184, 24.641], [7.922, 1.176, 22.867], [4.421, 6.422, 22.874], [0.847, 1.683, 19.506], [9.669, 0.058, 23.166], [1.516, 6.502, 19.832], [6.17, 6.742, 24.692], [9.671, 6.744, 24.691], [4.427, 9.147, 22.68], [4.418, 3.895, 22.684], [2.671, 0.058, 23.165], [2.302, 6.806, 18.029], [9.779, 4.573, 20.899], [0.92, 1.171, 22.882], [4.249, 9.34, 20.539], [4.423, 7.892, 24.265], [1.6, 5.036, 15.846], [2.671, 9.185, 24.634], [7.921, 2.642, 24.262], [4.459, 4.032, 20.568], [5.991, 2.723, 20.774], [7.921, 3.9, 22.68], [6.176, 1.491, 24.69], [7.92, 7.892, 24.266], [9.67, 3.936, 24.637], [6.173, 0.055, 23.165], [3.072, 2.733, 19.945], [1.779, 9.771, 18.593], [7.979, 9.25, 20.497], [6.321, 1.305, 19.379], [7.588, 10.247, 18.823], [0.921, 2.644, 24.27], [1.264, 4.621, 18.915], [2.672, 5.306, 23.17], [9.666, 9.185, 24.638], [9.679, 10.261, 21.038], [6.307, 6.507, 16.972], [9.944, 2.409, 15.864], [7.404, 8.692, 14.993], [2.927, 8.143, 15.637], [6.611, 6.651, 14.827], [6.218, -0.068, 13.348], [8.732, 0.367, 14.16], [3.329, 0.043, 16.767], [3.514, 9.418, 14.138], [7.405, 9.556, 16.894], [8.373, 2.547, 14.473], [1.362, 7.257, 10.711], [4.395, 0.378, 19.255], [9.277, 2.217, 17.799], [5.063, 0.898, 16.095], [5.603, 2.4, 17.993], [1.262, 3.127, 15.152], [2.055, 8.944, 12.684], [6.409, 2.257, 15.332], [5.107, 3.668, 14.305], [7.376, 4.367, 12.37], [0.325, 0.371, 13.611], [1.366, 6.782, 14.514], [2.574, 5.091, 21.073], [6.424, 4.064, 16.988]]}, "run_times": ["melt and quench of 2 cells with the learned potential PET-MAD, 64 runs (168 atoms): 2,308 to 5,326 s each on 4 vCPUs (AMD EPYC, Intel Xeon).", "r²SCAN relaxation, 125 runs (168 atoms): 147 to 1,434 s each on 16 vCPUs (AMD EPYC, Intel Xeon).", "HSE06 single point, 4 runs (168 atoms): 546 to 1,213 s each on 16 vCPUs (AMD EPYC, Intel Xeon)."]}